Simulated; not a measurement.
{"formula": "Sr3Mg2Zn9", "space_group": "Immm", "property": "Bader charges", "method": {"name": "r²SCAN, with Bader's analysis of the density", "program": "our DFT code", "known_error": "In our tests on over 100 crystals, our DFT code's and VASP's mean charges of an element differed by 0.01 e in the median, and by about 0.3 e at most, in perchlorates, where our DFT code's match a calculation with all the electrons."}, "notes": ["Sites are numbered by element in the order of the structure's list, and are given only where an element's atoms differ by 0.05 e or more.", "A Bader charge is not an oxidation state: in a salt it's usually smaller, and in an alloy it also counts how the atoms share the space.", "Our own script averages the atoms' charges, and gives any maximum of the density on a bond between two like atoms of a non-metal or metalloid to those atoms.", "Electrons between the atoms, as in an electride, count as an atom's unless the density has a maximum there."], "values": {"mean_charges_e": {"Sr": 1.3, "Mg": 1.42, "Zn": -0.75}, "charges_of_unlike_sites_e": {"Sr1": 1.34, "Sr2": 1.28, "Zn1": -1.27, "Zn2": -0.65, "Zn3": -0.72}, "mean_basin_volumes_Å3": {"Sr": 19.3, "Mg": 8.0, "Zn": 24.4}}, "structure": {"cell": {"a": 4.598, "b": 9.108, "c": 13.998}, "sites": [["Sr", "2a", 0, 0, 0], ["Sr", "4i", 0, 0, 0.2903], ["Mg", "4h", 0, 0.183, 0.5], ["Zn", "2d", 0.5, 0, 0.5], ["Zn", "8l", 0, 0.2876, 0.135], ["Zn", "8l", 0, 0.3528, 0.3335]], "relaxed_in": "r²SCAN", "starting_structure": "a calculated one from the Alexandria database"}, "ground_state": {"method": "r²SCAN", "program": "our DFT code", "energy_above_hull_meV_per_atom": 8, "magnetic_order": "none"}, "run_times": {"this_property": ["Our DFT code, r²SCAN single point with Bader charges (14 atoms, 324 k-points): 17 s on 16 vCPUs (AMD EPYC)."]}}